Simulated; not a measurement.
{"formula": "CsSbBr6", "space_group": "C2/m", "property": "orbital make-up of the electronic states", "method": {"name": "r²SCAN+rVV10, with Löwdin's projections of the states", "program": "our DFT code", "known_error": "In our tests on 61 crystals, our DFT code and VASP agreed within 0.05 eV on a centre and 1 point on a share nine times in ten, but another choice of orbitals often changes a share by 10 to 60% of itself, and typically moves a centre by 0.1 eV, or by 0.3 for an early metal's d and 0.7 for a metal's p."}, "notes": ["Our DFT code projects the states on free atoms' orbitals, made orthogonal by Löwdin's method, and our own script averages over energy, so counts and shares are approximate.", "A shell's centre is the mean energy of the middle 80% of its filled states, over all its element's atoms, and its marks are the means around their 10% and 90% points. Its count includes its share of the bonds, so a formally empty shell has one too.", "Energies are from the valence-band top, and states are counted down to −17 eV. A shell may have gaps between its marks, so its centre is a mean and needn't be a level. Weight in a distant band can pull a mark far out, and the centre too.", "The shares of the highest filled and the lowest empty state are means over any states that are degenerate with them. Those within 0.3 eV can differ, since a flatter band nearby can outweigh that state.", "The rest of the states lies in shells that aren't named, such as most elements' outer s, or in no orbital, as between the atoms. Most metals' empty p shells aren't projected on, so their neighbours' counts and shares take in part of that weight.", "The empty d shell of Cs isn't projected on, so the other atoms' shares take in part of that weight.", "These states are calculated without spin–orbit coupling, which would split Br 4p, Cs 5p and Sb 5p."], "caution": "The crystal's structure or ground state is in some doubt; see the notes after the results.", "structure": {"cell": {"a": 10.115, "b": 10.019, "c": 7.14, "beta": 124.82}, "sites": [["Cs", "2a", 0, 0, 0], ["Sb", "2b", 0, 0.5, 0], ["Br", "4i", 0.1944, 0, 0.6763], ["Br", "8j", 0.0438, 0.3207, 0.7834]], "relaxed_in": "r²SCAN+rVV10", "starting_structure": "a calculated one from the Alexandria database"}, "values": {"filled_shells": {"Cs 5p": {"electrons_per_atom": 6.0, "centre_eV": -6.7, "lower_mark_eV": -6.7, "upper_mark_eV": -6.7}, "Sb 5s": {"electrons_per_atom": 1.4, "centre_eV": -9.86, "lower_mark_eV": -15.0, "upper_mark_eV": -8.4}, "Sb 5p": {"electrons_per_atom": 2.4, "centre_eV": null, "lower_mark_eV": null, "upper_mark_eV": -3.6}, "Br 4p": {"electrons_per_atom": 5.3, "centre_eV": -1.41, "lower_mark_eV": -3.7, "upper_mark_eV": -0.3}}, "shares_within_0.3_eV_of_the_valence_band_top_percent": {"Br 4p": 99, "the rest": 1}, "shares_within_0.3_eV_of_the_conduction_band_bottom_percent": {"Br 4p": 69, "Sb 5s": 27, "Sb 5p": 1, "the rest": 4}, "shares_of_the_highest_filled_state_percent": {"Br 4p": 99, "the rest": 1}, "shares_of_the_lowest_empty_state_percent": {"Br 4p": 67, "Sb 5s": 27, "the rest": 6}}, "ground_state": {"method": "r²SCAN+rVV10", "program": "our DFT code", "energy_above_hull_meV_per_atom": 39, "magnetic_order": "none"}, "notes_on_the_results": {"notes": ["Part of Sb 5p lies far down, among the s bands, which pull its lower mark down to −14.1 eV, and can pull its centre too, which comes out at −5.96 eV, so neither is given as a value.", "The highest energy at which Cs 5p holds most of the states is −6.63 eV, and the next band begins 2.05 eV above that.", "The remaining notes are on the crystal's structure and ground state.", "The crystal lies 39 meV per atom above another structure of this formula, one built by analogy with a form of CsSbCl₆, in space group C2/c.", "At its size, the gap in r²SCAN+rVV10 is typically 20 to 40% too narrow, by our tests, and can be under half the real one."]}, "run_times": {"this_property": ["Our DFT code, r²SCAN+rVV10 single point with density of states (8 atoms, 5×5×5 k-mesh, 810-point k-mesh for the density of states): 38 s on 16 vCPUs (Intel Xeon)."]}}